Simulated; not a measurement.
{"formula": "Sr4Au7Sn9", "space_group": "P-4m2", "property": "orbital make-up of the electronic states", "method": {"name": "r²SCAN, with Löwdin's projections of the states", "program": "our DFT code", "known_error": "In our tests on 61 crystals, our DFT code and VASP agreed within 0.05 eV on a centre and 1 point on a share nine times in ten, but another choice of orbitals often changes a share by 10 to 60% of itself, and typically moves a centre by 0.1 eV, or by 0.3 for an early metal's d and 0.7 for a metal's p."}, "notes": ["Our DFT code projects the states on free atoms' orbitals, made orthogonal by Löwdin's method, and our own script averages over energy, so counts and shares are approximate.", "A shell's centre is the mean energy of the middle 80% of its filled states, over all its element's atoms, and its marks are the means around their 10% and 90% points. Its count includes its share of the bonds, so a formally empty shell has one too.", "Energies are from the Fermi level, and states are counted down to −12 eV, or −17 for Sn 5s and Sn 5p. A shell may have gaps between its marks, so its centre is a mean and needn't be a level. Weight in a distant band can pull a mark far out, and the centre too.", "Densities of states are of both spins, and are converged to about 5%, except beside narrow peaks and in dips. Those at the Fermi level are averaged over about 0.1 eV, so beside a steep edge they take in its tail.", "The rest of the states lies in shells that aren't named, such as most elements' outer s, or in no orbital, as between the atoms. Most metals' empty p shells aren't projected on, so their neighbours' counts and shares take in part of that weight.", "The empty d shell of Sr is projected on for the shares, and not for the counts.", "The d shell of Sr is wide enough to take in part of the neighbours' states, so its weight at the Fermi level can be too high.", "These states are calculated without spin–orbit coupling, which would split Au 5d and Sn 5p.", "The remaining notes are on the crystal's structure and ground state.", "r²SCAN puts grey tin, the reference for Sn, about 0.1 eV per atom too far below white tin, the metal (against the real difference in Mehl et al., arXiv:2010.07168). So a metal's formation energy can be about 0.1 eV too high for each Sn atom, as our fit to measured intermetallics also finds, with a wide scatter. That changes its energy above the hull only where elemental Sn is a competing phase."], "values": {"filled_shells": {"Au 5d": {"electrons_per_atom": 9.7, "centre_eV": -5.02, "lower_mark_eV": -6.0, "upper_mark_eV": -3.7}, "Sn 5s": {"electrons_per_atom": 1.6, "centre_eV": -7.47, "lower_mark_eV": -10.1, "upper_mark_eV": -2.1}, "Sn 5p": {"electrons_per_atom": 3.1, "centre_eV": -3.17, "lower_mark_eV": -6.9, "upper_mark_eV": -0.6}}, "states_at_the_fermi_level_per_eV_per_atom": 0.34, "mean_states_per_eV_per_atom_in_ranges_from_the_fermi_level": {"−1.5 to 0 eV": 0.42, "−0.3 to 0 eV": 0.36, "0 to 0.3 eV": 0.36, "0 to 1.5 eV": 0.31}, "shares_at_the_fermi_level_percent": {"Sn 5p": 52, "Sr 4d": 17, "Au 5d": 10, "Sn 5s": 9, "the rest": 12}, "states_at_the_fermi_level_per_eV_per_atom_of_its_element": {"Sr 4d": 0.29, "Au 5d": 0.094, "Sn 5s": 0.067, "Sn 5p": 0.39}}, "structure": {"cell": {"a": 4.733, "c": 22.983}, "sites": [["Sr", "2g", 0, 0.5, 0.1168], ["Sr", "2g", 0, 0.5, 0.6302], ["Au", "1a", 0, 0, 0], ["Au", "1b", 0.5, 0.5, 0], ["Au", "1c", 0.5, 0.5, 0.5], ["Au", "2g", 0, 0.5, 0.3121], ["Au", "2g", 0, 0.5, 0.8211], ["Sn", "1d", 0, 0, 0.5], ["Sn", "2e", 0, 0, 0.2444], ["Sn", "2f", 0.5, 0.5, 0.2448], ["Sn", "2g", 0, 0.5, 0.4278], ["Sn", "2g", 0, 0.5, 0.9379]], "relaxed_in": "r²SCAN", "starting_structure": "a calculated one from the Materials Project"}, "ground_state": {"method": "r²SCAN", "program": "our DFT code", "energy_above_hull_meV_per_atom": 18, "magnetic_order": "none"}, "notes_on_the_results": {"notes": ["Within 1.5 eV of the Fermi level the density of states, per eV and atom and averaged over about 0.1 eV, is highest (0.48) at −1.20 eV. Within 1.5 eV of the Fermi level it is lowest (0.26) at +0.80 eV."]}, "run_times": {"this_property": ["Our DFT code, r²SCAN single point with density of states, 2 runs (20 atoms, 192 k-points, 588-point k-mesh for the density of states): 91 s to 2.0 min each on 16 vCPUs (AMD EPYC).", "Of these, the runs added for the analysis of the shells (methods run: r²SCAN) used 31 vCPU-minutes.", "Of these, the runs added for the analysis of the Fermi level (methods run: r²SCAN) used 24 vCPU-minutes.", "A calculation may also rest on runs that weren't added for it."]}}